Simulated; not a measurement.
{"fragment": "SiH(CH3)3", "formula": "SiC3H10", "face": "Ir(111)", "about": "Part of a network of reactions for the thermal atomic layer deposition of Ir on itself. The slab was cut from the crystal at rev-vdW-DF2's lattice (a = 3.859 Å), and is 11.1 Å thick, with its lowest 67% of atoms held. In rev-vdW-DF2's tests of this slab with Cl, CO and an adatom, a finer k-mesh than the energies' moved an energy of adsorption by up to 0.02 eV (1.0%), a wider cell (where the site was the same) by 0.05 eV (2.3%), and more held layers by 0.06 eV (2.9%), where the percentages are of those energies' mean size.", "method": "Plane-wave PAW DFT. rev-vdW-DF2 made the structures and vibrations, from starts that learned potentials proposed, and r²SCAN+rVV10, optB88-vdW and RPBE are single points on those structures. optB88-vdW is close kin to rev-vdW-DF2, so their agreement shows little, and RPBE has no dispersion, so it binds large fragments too weakly. A star marks what is adsorbed. Each fragment is alone in its cell on a clean face, where a film that grows is crowded and rough. Energies are electronic, with no zero-point energy unless they say so. The slab is Ir96, with its lowest 64 atoms held, in a cell of 1.03 nm² by 30 Å, with a dipole correction. Its k-mesh is 2×2 shifted for structures and 3×3 shifted for energies, which are extrapolated from a Gaussian smearing of 0.2 eV. Each energy had a search for lower electronic states. rev-vdW-DF2's also tested for a magnet, and the other methods have spin only where it found one. Free molecules and solids were relaxed in rev-vdW-DF2 too, in cells and meshes of their own, and each method has one cutoff for them and the slab. Atoms count as bonded within 1.22 times the sum of their covalent radii plus 0.1 Å, and hollows of different stacking aren't told apart. Wavenumbers are with the slab held still, so by the reduced mass the stretch of a bond to one of its atoms is too low, by up to about half where that atom is much the lighter.", "search": "The learned potential PET-MAD relaxed 112 starts, which were made by bringing the free molecule down onto the face, so a form that lies behind a barrier isn't among them. It then tried 64 changes to the lowest. Another learned potential relaxed 144 more starts. DFT relaxed 5 of the proposed structures.", "known_errors": ["Against 9 binding energies of H, O and small molecules on Ru, Rh and Ir, derived from measurements, the mean absolute error was 0.33 eV (29% of the mean size) in rev-vdW-DF2, 0.49 (43%) in r²SCAN+rVV10, 0.33 (29%) in optB88-vdW and 0.29 (25%) in RPBE. In rev-vdW-DF2, all of them were too strong. RPBE's error is mostly that of NH₃ and two alkanes, which it binds too weakly or not at all. In rev-vdW-DF2, 7 differences between them of over 0.2 eV (0.61 on average) were 25% off, and 100% had the right sign. So rev-vdW-DF2 missed our pass mark (0.2 eV and 25%, with differences under 50% off and 85% right in sign). Trends between faces are barely tested. No measured case had a halogen, a precursor or a large ligand, or was on Mo or a compound.", "A random 75 early fragments were searched again, about three times as hard and from another seed. In rev-vdW-DF2 that found a state over 0.1 eV lower (3% of a mean formation energy) in 6 of them, by at most 0.8 eV. The larger ones among them had had about 50 to 65 starts on PET-MAD, where later ones have 112."], "first_starts_that_became_something_else_on_PET-MAD": {"Si(CH3)3* + H*": 38}, "adsorption_energy_eV": {"reaction": "SiH(CH3)3(g) → SiH(CH3)3*", "rev-vdW-DF2": -0.43, "r²SCAN+rVV10": -0.56, "optB88-vdW": -0.55, "RPBE": 0.34, "range": "0.90 eV, 191% of their mean size (0.13 eV without RPBE)", "signs": "differ, but only by RPBE's"}, "formation_energy_eV": {"reaction": "3 CH4(g) + SiH4(g) → SiH(CH3)3* + 3 H2(g)", "rev-vdW-DF2": 0.25, "r²SCAN+rVV10": 0.17, "optB88-vdW": 0.13, "RPBE": 1.32, "range": "1.19 eV, 255% of their mean size (0.12 eV without RPBE)", "signs": "agree"}, "desorption": {"about": "Whole, by detailed balance with an ideal gas, assuming that every collision sticks with no barrier, on 15 sites a nm². It may react sooner. The adsorbate's atoms vibrate harmonically on a rigid slab, with imaginary modes and those under 50 cm⁻¹ raised to that, which understates the entropy of what is loosely bound.", "°C": [200, 300, 400], "rev-vdW-DF2_zero_point_change_on_adsorbing_eV": -0.04, "free_energy_of_adsorption_at_10_Pa_eV": {"rev-vdW-DF2": [0.62, 0.84, 1.05], "r²SCAN+rVV10": [0.49, 0.71, 0.92], "optB88-vdW": [0.51, 0.73, 0.94]}, "log10_rate_constant_per_s": {"rev-vdW-DF2": [10.6, 11.3, 11.8], "r²SCAN+rVV10": [9.2, 10.2, 10.8], "optB88-vdW": [9.4, 10.3, 10.9], "range": [1.4, 1.1, 1.0]}, "unbound_at_this_structure_or_too_weakly_bound_for_a_rate_in": ["RPBE"]}, "in_rev-vdW-DF2": {"bonded": "no bond to the slab", "bonds_to_the_slab_Å": "none, and the nearest contact is 2.49 Å", "own_bonds_Å": {"C1–Si5": 1.88, "Si5–H6": 1.5, "Si5–C7": 1.88, "Si5–C11": 1.88}, "bader_charge_e": 0.01, "bader_charges_e": {"C1": -0.71, "Si5": 2.75, "C7": -0.71, "C11": -0.71}, "work_function_eV": {"clean": 5.75, "with_it": 5.51}, "largest_move_of_a_slab_atom_Å": 0.01, "wavenumbers_cm-1": "32 34 41 47 51 60 151 164 169 199 202 226 585 587 611 659 692 693 815 816 821 859 861 1216 1218 1226 1355 1364 1366 1385 1386 1402 2114 2795 2804 2811 2971 2971 2972 3019 3019 3019", "structure_Å": "C1 0.00 0.00 3.60; H2 -0.01 0.00 2.49; H3 0.93 0.50 3.91; H4 0.04 -1.05 3.92; Si5 -1.53 0.88 4.24; H6 -1.52 0.88 5.74; C7 -1.54 2.66 3.61; H8 -0.65 3.22 3.93; H9 -1.55 2.65 2.50; H10 -2.43 3.21 3.94; C11 -3.07 -0.01 3.62; H12 -4.00 0.48 3.95; H13 -3.10 -1.06 3.94; H14 -3.08 -0.01 2.51"}, "run_times": ["a search for a fragment's poses with the learned potential PET-MAD (110 atoms): 873 s on 16 vCPUs (AMD EPYC).", "relaxations with a learned potential, and not DFT (110 atoms): 36 s on one shared H100.", "rev-vdW-DF2 relaxation of a slab, 6 runs (96 to 110 atoms): 58 to 1,207 s each on 16 vCPUs (AMD EPYC, Intel Xeon).", "rev-vdW-DF2 single point on a slab, with a search for lower electronic states, 3 runs (96 to 110 atoms): 37 to 784 s each on 16 vCPUs (AMD EPYC, Intel Xeon).", "r²SCAN+rVV10 single point on a slab, with a search for lower electronic states, 2 runs (96 to 110 atoms): 276 to 475 s each on 16 vCPUs (AMD EPYC, Intel Xeon).", "optB88-vdW single point on a slab, with a search for lower electronic states, 2 runs (96 to 110 atoms): 70 to 214 s each on 16 vCPUs (AMD EPYC, Intel Xeon).", "RPBE single point on a slab, with a search for lower electronic states, 2 runs (96 to 110 atoms): 52 to 84 s each on 16 vCPUs (AMD EPYC).", "rev-vdW-DF2 force constants of an adsorbate by finite differences in the DFT code, 3 runs (110 atoms): 595 to 1,459 s each on 16 vCPUs (AMD EPYC, Intel Xeon)."]}